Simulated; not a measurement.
{"property": "capture of carriers at a defect's level", "host": "β-Si₃N₄", "formula": "Si3N4", "space_group": "P6_3/m", "defect": "P on a site of Si next to Ti on a site of Si", "symbol": "P_Si–Ti_Si", "level": "(-1/-2)", "method": "Every value is calculated by DFT, and not measured, in our plane-wave PAW DFT code. Each is under its method's name: the screened hybrid HSE06; DD-r²SCAN, which is r²SCAN with a share of 1/ε∞ = 0.248 of unscreened exact exchange; the middle-range hybrid HISS; or plain r²SCAN, whose gap is too narrow. The cell has 168 sites, on r²SCAN's lattice, with one mean-value k-point and smooth cutoffs centred on 480 eV (HSE06 and HISS) and 510 eV (DD-r²SCAN and r²SCAN). Each charge's start came from a search of many sites, shapes and spins in r²SCAN and HSE06, on an earlier build. HSE06 relaxed those starts. To find two states that a downhill path joins, one charge's structure is then given the other charge and relaxed. Each method relaxed both states at those spins, and followed each along the line through the minima, with closed shells kept unpolarised. Lower electronic states were searched for at both minima's structures, and not at the other points. The points take a looser SCF tolerance than the default, which moved a test's energy by under 0.2 meV. Where the carrier leaves its orbital on the defect, the difference of the two curves is extended as a straight line. Levels have Kumagai and Oba's correction (Phys. Rev. B 89, 195205), and count from that method's own band edges. The ions beyond the cell are added, as a second vibration that a point charge displaces, to the relaxation energies, Huang–Rhys factors, light, barriers and cross-sections. Cross-sections follow Alkauskas, Yan and Van de Walle (Phys. Rev. B 90, 075202), on each method's anharmonic curves. All take HSE06's electron–phonon coupling with the bands within 26 meV of the edge, uncorrected for the cell's charge, and a point charge's Sommerfeld factor at HSE06's harmonic mean mass. That analysis is by our own code. There is no spin–orbit coupling, dispersion term, vibrational entropy or narrowing of the gap by vibrations.", "lab_check": {"result": "This kind missed most of the marks that were set before it was compared with measurements. Only its levels passed. The figures are HSE06's, mostly for Si, Ge and GaN, and no gate oxide or silicon nitride was checked.", "levels": "Passed in HSE06 and DD-r²SCAN, and missed in the other two. 55 of 57 were found, and missed by 0.13 eV on average (10% of the gap), and by up to 0.67. DD-r²SCAN's missed by 0.13, HISS's by 0.18 and r²SCAN's by 0.28. Differences within a host missed by 0.14 eV, which is 90% of their mean size, though those over 0.2 eV had the right sign in 93% of pairs. The only three in oxides (Ga₂O₃ and ZnO) were all about 0.4 eV too shallow (34 to 71% of their depth). HSE06's gaps of GaN and AlN are 8% too narrow, and the other hybrids' 5 to 16% too wide. Oxides' gaps may be further off.", "relaxation_energies": "Missed. 20 were too large by 0.17 eV on average (53% of the measured mean), as an offset and not a factor, and the other hybrids' were larger still. In GaN about 0.07 eV of that comes from how the measured ones are defined. Changes within a host were good to 28%, and those over 0.1 eV had the right sign in 96% of pairs. Ten phonon energies were 37% too low, largely as they leave out the ions beyond the cell.", "light": "Missed. All 16 energies were too low, by 0.45 eV on average (17%; DD-r²SCAN's missed by 12% and HISS's by 11%) and by up to 1.3 in ZnO, though changes over 0.2 eV within a host all had the right sign. Ten widths in GaN were within 11% on average, but their order was unreliable.", "cross_sections": "Missed badly. 30 of 44 got a value. The 16 that release under three times their relaxation energy were off by a median factor of 10, and by up to 10⁵. The other 14 were off by a median factor of about 6,000, and by up to 10¹⁰ or more, nearly all too low, as were all 7 at attractive centres.", "barriers": "Missed. The cross-sections' own had a value for only 11, which missed by 0.02 eV on average, or as much as their size. Of the 16 classical barriers on the curves, 8 were under 0.1 eV, and the rest were 0.12 to 2.3 eV. So a high barrier or a small cross-section here doesn't show that the real capture is slow."}, "known_error": "A random sample, of 69 levels of 25 defects, was repeated in HSE06 in a cell about twice as large, at one k-point. In gaps over 2 eV the levels moved by 0.3% of the gap on average, the relaxation energies by 1.5% of their mean and the barriers by 5% of theirs. In narrower gaps those were 1.3%, 7% and 27%, the last mostly in a few cases. Cross-sections typically moved under twofold, but at worst by over 10⁵ (in Ge). By the later, fuller set of those repeats, about one in nine distances between the minima, and one in seven Huang–Rhys factors, moved by 10% or more. Searching 26 crossings in all coordinates changed their barriers by about 20% of their mean, and lowered 5 by over 0.1 eV. In a small cell, VASP's HSE06 repeated 172 sums of the two relaxation energies to 0.3% of their mean in the wider gaps, and to 0.5% in the narrower. In one more it ended in another electronic state, and was 55% higher. A barrier that rests on an extended curve is rough. Searching 61 defects again, with three times the random moves, found a lower state at 7 of their 183 stable charges (4%).", "definitions": "Q is the mass-weighted distance along the straight line from the higher charge's minimum (x = 0) to the lower's (x = 1). A charge's relaxation energy is its energy at the other's structure above its own minimum. Its phonon energy is from the cell's curvature along Q about that minimum, and its Huang–Rhys factor counts the phonons in its relaxation. A barrier on the curves is the least classical energy at which the two states meet, with the carrier at its band's edge. Tunnelling or a crossing off the line can make a real activation energy far lower, and a repulsive centre's field adds to it. Marcus's is (released − λ)²/4λ, for the mean relaxation energy λ, where the two are within twofold. A capture is inverted if it releases more than the final charge's relaxation energy. Light's energies are vertical ones, between the level and that band's edge. They're given where they lie in the gap and both charges keep the carrier on the defect, and don't show that it glows. A width is at half height, for a Gaussian. It takes one vibration along the line for all those in the cell, and so is narrower than they would give wherever soft and stiff ones both take part. A cross-section is for direct capture by many phonons alone, into one final structure, and is the coefficient over √(3kT/m), with the density-of-states mass. It leaves out capture through excited or hydrogen-like states, other vibrations, Auger capture and light, so a real one can be far larger. The carrier is taken to be in its band, though many oxides trap holes by themselves. A host's atom between the sites, with an empty site beside it, has sometimes just swung aside by about 1 Å, with its bonds whole. A small v is a vacancy.", "notes_with_values_in_HSE06_unless_they_name_another_method": ["Some of these results are doubtful; see the notes after them."], "band_gap_eV": {"HSE06": 5.77, "DD-r²SCAN": 6.95, "HISS": 6.62, "r²SCAN": 4.99}, "level_above_valence_band_eV": {"HSE06": 3.82, "DD-r²SCAN": 4.22, "HISS": 3.97, "r²SCAN": 3.44}, "distance_between_the_minima_u½Å": {"HSE06": 1.16, "DD-r²SCAN": 1.17, "HISS": 1.17, "r²SCAN": 1.17}, "longest_move_of_an_atom_Å": {"HSE06": 0.11, "DD-r²SCAN": 0.11, "HISS": 0.11, "r²SCAN": 0.11}, "part_of_each_relaxation_energy_from_ions_beyond_the_cell_eV": 0.21, "states": [{"charge": -1, "net_spin_μB": 0, "structure_in_HSE06": "One P lies between the sites, with 3 N at 1.71 to 1.75 Å. One Ti lies on a 4-fold site of Si, with 4 N at 1.87 to 1.92 Å. A 4-fold site of Si is empty, 1.46 Å from the P and 2.76 Å from the Ti. Those two atoms are 3.21 Å apart.", "relaxation_energy_eV": {"HSE06": 0.75, "DD-r²SCAN": 0.8, "HISS": 0.84, "r²SCAN": 0.69}, "phonon_energy_meV": {"HSE06": 60, "DD-r²SCAN": 61, "HISS": 64, "r²SCAN": 55}, "Huang_Rhys_factor": {"HSE06": 11.0, "DD-r²SCAN": 11.0, "HISS": 11.0, "r²SCAN": 10.0}}, {"charge": -2, "net_spin_μB": 1, "structure_in_HSE06": "One P lies between the sites, with 3 N at 1.66 to 1.77 Å. One Ti lies on a 4-fold site of Si, with 4 N at 1.93 to 1.99 Å. A 4-fold site of Si is empty, 1.50 Å from the P and 2.73 Å from the Ti. Those two atoms are 3.25 Å apart.", "relaxation_energy_eV": {"HSE06": 0.74, "DD-r²SCAN": 0.79, "HISS": 0.84, "r²SCAN": 0.66}, "phonon_energy_meV": {"HSE06": 57, "DD-r²SCAN": 59, "HISS": 61, "r²SCAN": 53}, "Huang_Rhys_factor": {"HSE06": 11.0, "DD-r²SCAN": 11.0, "HISS": 12.0, "r²SCAN": 10.0}}], "electron_capture": {"reaction": "P_Si–Ti_Si(-1) + e⁻ → P_Si–Ti_Si(-2)", "centre": "repulsive", "energy_released_eV": {"HSE06": 1.95, "DD-r²SCAN": 2.73, "HISS": 2.65, "r²SCAN": 1.55}, "Marcus's_barrier_eV": {"HSE06": 0.49, "DD-r²SCAN": 1.18, "HISS": 0.98, "r²SCAN": 0.28}, "emitted_light_eV": {"HSE06": 1.21, "DD-r²SCAN": 1.94, "HISS": 1.82, "r²SCAN": 0.88}, "its_width_at_0_K_eV": {"HSE06": 0.56, "DD-r²SCAN": 0.58, "HISS": 0.6, "r²SCAN": 0.53}, "absorbed_light_that_frees_the_carrier_eV": {"HSE06": 2.7, "DD-r²SCAN": 3.53, "HISS": 3.49, "r²SCAN": 2.23}, "doubts_on_the_cross_section": "With the coupling at P_Si–Ti_Si(-1) instead, HSE06 gives 1.7e-21 cm².", "direct_multiphonon_cross_section_at_300_K_cm²": {"HSE06": 1.9e-20, "DD-r²SCAN": 3.7e-24, "HISS": 3.9e-23, "r²SCAN": 3.5e-19}, "its_range_among_the_hybrids_in_decades": 3.7, "in_HSE06": {"coupling_eV_per_u½Å": 0.09, "coupling_taken_at": "P_Si–Ti_Si(-2)", "Sommerfeld_factor_at_300_K": 0.0019, "coefficient_at_300_K_cm³_per_s": 2.7e-13, "cross_section_cm²": {"150 K": 1.9e-21, "450 K": 9e-20}, "its_activation_energy_near_300_K_eV": 0.09}}, "hole_capture": {"reaction": "P_Si–Ti_Si(-2) + h⁺ → P_Si–Ti_Si(-1)", "centre": "attractive", "energy_released_eV": {"HSE06": 3.82, "DD-r²SCAN": 4.22, "HISS": 3.97, "r²SCAN": 3.44}, "barrier_on_the_curves_eV": {"HSE06": "over 2.5", "DD-r²SCAN": "over 2.5", "HISS": "over 2.5", "r²SCAN": "over 2.5"}, "Marcus's_barrier_eV": {"HSE06": "over 2.5", "DD-r²SCAN": "over 2.5", "HISS": "over 2.5", "r²SCAN": "over 2.5"}, "emitted_light_eV": {"HSE06": 3.07, "DD-r²SCAN": 3.42, "HISS": 3.14, "r²SCAN": 2.76}, "its_width_at_0_K_eV": {"HSE06": 0.56, "DD-r²SCAN": 0.58, "HISS": 0.6, "r²SCAN": 0.54}, "absorbed_light_that_frees_the_carrier_eV": {"HSE06": 4.55, "DD-r²SCAN": 5.01, "HISS": 4.81, "r²SCAN": 4.11}, "doubts_on_the_cross_section": "In HSE06 the capture releases over three times its relaxation energy, where one vibration gives far too little, and other routes usually take over. An attractive centre often captures much faster through its hydrogen-like states.", "direct_multiphonon_cross_section_at_300_K_cm²": {"HSE06": "under 1e-24", "DD-r²SCAN": "under 1e-24", "HISS": "under 1e-24", "r²SCAN": "under 1e-24"}, "in_HSE06": {"coupling_eV_per_u½Å": 0.016, "coupling_taken_at": "P_Si–Ti_Si(-1)", "Sommerfeld_factor_at_300_K": 41.0}}, "agreement_between_methods": {"the_level_lies": {"in the gap's upper half": "HSE06, DD-r²SCAN, HISS and r²SCAN"}, "the_lower_barrier_on_the_curves_is": {"the electron's": "HSE06, DD-r²SCAN, HISS and r²SCAN"}, "the_electron's_capture_is": {"inverted": "HSE06, DD-r²SCAN, HISS and r²SCAN"}, "the_hole's_capture_is": {"inverted": "HSE06, DD-r²SCAN, HISS and r²SCAN"}, "range_of_λ_among_the_hybrids_as_percent_of_its_mean": 12}, "atoms_in_HSE06": {"orbital_that_takes_the_carrier": "By Löwdin's projections at x = 0.5 and one k-point, which can make like atoms differ, it has 82% on Ti1 (mostly d), and 1% on the half of the atoms that is furthest from the defect.", "bonds_and_near_distances_that_change_most_Å_from_-1_to_-2": ["N6–Ti1 1.881 → 1.993", "N8–Ti1 2.966 → 2.859", "N7–Ti1 1.916 → 1.989", "N5–Ti1 1.872 → 1.934", "N1–Ti1 1.889 → 1.943", "N1–P1 1.707 → 1.659"], "columns": "atom | place at x = 0, in Å from the defect's middle | move to x = 1, in Å | moments at x = 0 and 1, in μB | Bader charges likewise", "nearest_atoms": ["P1 | 0.82 0.53 -0.98 | 0.03 0.02 -0.04 | 0.00 0.01 | 2.10 2.10", "Ti1 | -0.41 -0.30 1.87 | 0.01 -0.10 -0.04 | 0.00 0.81 | 2.18 1.92", "N1 | 0.67 -0.55 0.34 | 0.05 0.03 -0.09 | 0.00 0.02 | -2.06 -2.17", "N2 | -0.58 1.54 -0.91 | 0.01 0.01 0.00 | 0.00 0.00 | -2.30 -2.30", "N3 | 0.60 -0.53 -2.35 | 0.01 0.00 -0.03 | 0.00 0.00 | -2.28 -2.29", "N4 | -2.09 -0.95 -0.83 | 0.00 -0.01 0.00 | 0.00 0.00 | -2.30 -2.31", "N5 | -2.15 -0.96 2.05 | -0.07 -0.05 0.02 | 0.00 0.01 | -2.13 -2.23", "N6 | -0.62 1.57 1.99 | 0.03 0.02 0.01 | 0.00 0.02 | -2.13 -2.25", "N7 | 0.47 -0.71 3.52 | 0.01 -0.02 0.07 | 0.00 0.02 | -2.16 -2.26", "N8 | -0.61 -3.25 2.00 | 0.00 0.01 0.00 | 0.00 0.00 | -2.39 -2.39"]}, "curves_in_HSE06": {"columns": "x | Q in u½Å | the cell's energy in eV above its own minimum, of P_Si–Ti_Si(-1) | of P_Si–Ti_Si(-2). Brackets mark a point that the curve leaves out, as one charge's electrons are changing their state there or before it, and a dash one that wasn't obtained.", "points": ["-2.03 | -2.36 | 2.611 | (4.922)", "-1.51 | -1.76 | 1.410 | 3.392", "-1.01 | -1.17 | 0.610 | 2.165", "-0.50 | -0.58 | 0.146 | 1.204", "0.00 | 0.00 | 0.000 | 0.533", "0.25 | 0.29 | 0.035 | 0.299", "0.50 | 0.58 | 0.139 | 0.132", "0.75 | 0.87 | 0.309 | 0.033", "1.00 | 1.16 | 0.543 | 0.000", "1.51 | 1.75 | 1.211 | 0.138", "2.07 | 2.40 | 2.210 | 0.596", "2.65 | 3.07 | 3.516 | 1.394", "3.27 | 3.79 | 5.188 | 2.593"]}, "host_crystal": {"primitive_cell_Å": ["0.0000 0.0000 -2.9061", "3.8027 -6.5865 0.0000", "-7.6055 0.0000 0.0000"], "supercell_matrix": [[0, 2, 1], [0, 1, -1], [-4, -1, 0]], "nearest_image_Å": 13.2, "means_over_directions_in_r²SCAN": {"optical_permittivity": 4.02, "static_permittivity": 7.75, "mean_longitudinal_optical_phonon_meV": 130}, "masses_of_one_band_and_valley_in_HSE06": {"electron": {"density_of_states": 0.71, "harmonic_mean": 0.47}, "hole": {"density_of_states": 1.0, "harmonic_mean": 0.96}}}, "notes_on_the_results": {"notes_with_values_in_HSE06_unless_they_name_another_method": ["This P_Si–Ti_Si(-1) lies 0.30 eV above the lowest that was found at that charge, and so is metastable. The level between the two charges' lowest states is at 4.12 eV from the valence band's edge.", "In P_Si–Ti_Si(-1), P has left its site.", "P_Si–Ti_Si(-1) is never the lowest charge (a negative U), by at least 0.26 eV: 0 and -2 are equal at 4.37 eV from the valence band's edge.", "In P_Si–Ti_Si(-2), P has left its site."]}, "run_times": ["HSE06 relaxation and search for lower electronic states in our DFT code, 4 runs (168 atoms): 22 to 37 s each on one H100.", "HSE06 in our DFT code: both charges' relaxations, the points of both curves, and the searches for lower electronic states (168 atoms): 176 s on one H100.", "HSE06 relaxation of the perfect supercell, and band edges in the primitive cell, in our DFT code (168 atoms): 27 s on one H200.", "HSE06 electron–phonon couplings with the band edges in our DFT code (168 atoms): 128 s on one H100.", "DD-r²SCAN in our DFT code: both charges' relaxations, the points of both curves, and the searches for lower electronic states (168 atoms): 207 s on one H100.", "DD-r²SCAN relaxation of the perfect supercell, and band edges in the primitive cell, in our DFT code (168 atoms): 17 s on one H200.", "HISS in our DFT code: both charges' relaxations, the points of both curves, and the searches for lower electronic states (168 atoms): 223 s on one H100.", "HISS relaxation of the perfect supercell, and band edges in the primitive cell, in our DFT code (168 atoms): 37 s on one H200.", "r²SCAN in our DFT code: both charges' relaxations, the points of both curves, and the searches for lower electronic states (168 atoms): 644 s on 32 vCPUs (AMD EPYC 9755).", "r²SCAN relaxation of the perfect supercell, and band edges in the primitive cell, in our DFT code (168 atoms): 12 s on 32 vCPUs (AMD EPYC)."]}